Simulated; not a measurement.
{"formula": "CuScSn2S5", "space_group": "Cmc2_1", "property": "Mössbauer parameters", "of": {"nucleus": "119Sn"}, "method": {"name": "r²SCAN", "program": "dft", "known_error": "In our tests its isomer shifts missed 27 measured ones by 0.12 mm/s on average, and its splittings were typically a quarter off, and too large for tin(II)."}, "notes": ["The parameters are for atoms at rest. Velocities are for the γ ray of 23.87 keV. The splitting has the sign of eQVzz, for the excited level's tabulated quadrupole moment Q of −132 mb (Stone, IAEA, INDC(NDS)-0833, 2021). A site's number counts its element's sites in the structure's order.", "The isomer shift is against CaSnO₃ or SnO₂, from the density at the nucleus by a straight line that is fitted to the measured shifts of 27 sites. How well it ranks similar crystals hasn't been tested.", "Spin–orbit coupling is left out, which can move the gradients at and beside Sn. In our tests it moved some heavy elements' by next to nothing, and Bi's in Bi₂Se₃ by over half.", "The remaining notes are on the crystal's structure and ground state.", "r²SCAN puts Cu's and Ag's filled d levels too high, so such a compound's gap is typically 0.6 to 1.1 eV too narrow, and can close."], "values": {"sites": {"Sn1": {"isomer_shift_mm_per_s": 3.54, "quadrupole_splitting_mm_per_s": 0.89, "Vzz_1e21_V_per_m2": -10.7, "asymmetry": 0.24, "Vzz_axis": "at 39° to its shortest bond (to S)"}, "Sn2": {"isomer_shift_mm_per_s": 1.51, "quadrupole_splitting_mm_per_s": -0.61, "Vzz_1e21_V_per_m2": 7.18, "asymmetry": 0.32, "Vzz_axis": "towards a neighbouring S"}}, "mean_isomer_shift_mm_per_s": 2.53}, "structure": {"cell": {"a": 3.697, "b": 16.913, "c": 12.879}, "sites": [["Cu", "4a", 0, 0.0802, 0], ["Sc", "4a", 0, 0.2968, 0.3698], ["Sn", "4a", 0, 0.3527, 0.0975], ["Sn", "4a", 0, 0.4395, 0.784], ["S", "4a", 0, 0.0221, 0.1571], ["S", "4a", 0, 0.1385, 0.3765], ["S", "4a", 0, 0.2091, 0.7237], ["S", "4a", 0, 0.2167, 1.001], ["S", "4a", 0, 0.4457, 0.402]], "relaxed_in": "r²SCAN", "starting_structure": "a calculated one from the Alexandria database"}, "ground_state": {"method": "r²SCAN", "program": "dft", "energy_above_hull_meV_per_atom": 81, "magnetic_order": "none"}, "notes_on_the_results": {"notes": ["By Löwdin's projections, Sn1's valence shell holds 1.83 s and 1.64 p electrons, of which the p orbital along the axis of Vzz holds 0.63 electrons, and the two across it 0.50 each on average; Sn2's valence shell holds 1.25 s and 1.91 p electrons, of which the p orbital along the axis of Vzz holds 0.60 electrons, and the two across it 0.66 each on average. These counts move charge from anions to cations, so they compare only between sites with like neighbours, and to about 0.03 electron. In our tests an imbalance of under 0.2 electron followed the gradient poorly. In a few test crystals an s electron was worth about +3.6 mm/s of shift, and a p electron −0.4."]}, "run_times": {"this_property": ["r²SCAN single point with electric field gradients (18 atoms, 120 k-points): 40 s on 4 vCPUs (AMD EPYC).", "r²SCAN single point (18 atoms, 120 k-points): 56 s on 4 vCPUs (AMD EPYC).", "Together these used 6.4 vCPU-minutes."]}}